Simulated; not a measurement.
{"material": "amorphous Hf₈₃Sr₁₇ oxynitride with 43% N", "family": "amorphous high-κ oxides", "design": {"base": "Hf", "second": "Sr", "second_percent": 17, "third": null, "third_percent": 0, "fourth": null, "fourth_percent": 0, "nitrogen": 43}, "nominal_atomic_percent": {"Hf": 33.12, "N": 25.84, "O": 34.26, "Sr": 6.78}, "method": "One cell of this glass, which learned potentials quenched from the melt and DFT then relaxed. One cell's values scatter about the glass's. Springs kept the hot anions from pairing. So fast a quench leaves more disorder than a real glass has, and the composition may really crystallise or unmix. VASP then calculated the cells in r²SCAN+rVV10 at one k-point, without spin. A cell counts as relaxed if no force is over 0.15 eV/Å. A learned potential proposes how the ions follow a strain or a field, and directions in which it slides are pinned. That can leave one cell's modulus a fifth too high. The moduli are Voigt's averages, an upper bound. Neighbours are counted within 1.32 times the cation's usual distance to its three nearest anions, and their means are over the cations. The mean bond length averages each kind of bond's median. The formation energy is from the elements' crystals and molecules, whose runs had their own cutoff and k-meshes, with no correction. The electrons' responses are plain r²SCAN's. The spectrum is of independent electrons on a finer mesh, with the empty bands raised by HSE06's shift. Tauc's line is fitted where α is 30,000 to 200,000 per cm, and no gap is given where it ends well below the cells' lowest transitions. The index is at 633 nm, from ε∞ in a finite field, with that spectrum's dispersion.", "check_against_measurements": {"summary": "Against measurements on dense films and bulk glasses of oxides and oxynitrides, this method's mean error, and its root-mean-square error in a change, were: density 1% low and 5% (45 cases); Young's modulus 18% low and 21% (29 cases); index 1% high and 3% (34 cases); dielectric constant κ 3% low and 37% (76 cases); Tauc gap 13% low and 23% (31 cases, and 1 with no value). Over amorphous materials of all sorts, they were 1% high and 2% for 50 bond lengths, and 1% high and 13% for 53 coordination numbers. No formation energy or thermal conductivity was compared.", "properties": {"density": {"bar": "met", "least_change_taken_as_resolved": "12%"}, "Young's modulus": {"bar": "missed, with an error in a change of 21% (23% among films), against a bar of 11% and 64% for predicting no change", "least_change_taken_as_resolved": "26%"}, "refractive index": {"bar": "missed, with an error in a change of 4.1% among films, against a bar of 3.5% and 19% for predicting no change", "least_change_taken_as_resolved": "7%"}, "dielectric constant κ": {"bar": "missed, with an error in a change of 37% (45% among films), against a bar of 15% and 90% for predicting no change", "least_change_taken_as_resolved": "57%"}, "Tauc gap": {"bar": "missed, with an error in a change of 23%, against a bar of 9% and 39% for predicting no change", "least_change_taken_as_resolved": "26%"}, "mean bond length": {"bar": "missed, with an error in a change of 2.7% among films, against a bar of 2% and 22% for predicting no change", "least_change_taken_as_resolved": "4%"}, "mean coordination number": {"bar": "missed, with an error in a change of 13% (15% among films), against a bar of 10% and 69% for predicting no change", "least_change_taken_as_resolved": "17%"}}}, "atoms_in_the_cell": {"Hf": 33, "N": 26, "O": 34, "Sr": 7}, "density_g_per_cm3": 8.678, "youngs_modulus_gpa": 129.485, "mean_coordination": 5.75, "mean_bond_length_angstrom": 2.226, "formation_energy_ev_per_atom": -2.738, "static_dielectric_constant": 20.857, "refractive_index": 2.302, "tauc_gap_ev": 3.339, "bulk_modulus_gpa": 106.947, "shear_modulus_gpa": 49.871, "electronic_dielectric_constant": 4.998, "hse06_gap_between_levels_at_gamma_ev": 3.362, "failures": [], "structure_from_the_learned_potential": {"cubic_cell_side_angstrom": 11.251, "positions_angstrom": {"Hf": [[7.797, 2.053, 1.027], [1.437, 4.227, 5.052], [0.439, 10.131, 9.955], [4.561, 7.784, 2.204], [5.576, 3.417, 5.971], [10.2, 11.079, 2.371], [5.927, 7.286, 8.892], [9.304, 4.435, 1.907], [3.717, 10.143, 9.238], [6.415, 10.266, 7.501], [3.657, 6.196, 5.297], [6.331, 4.58, 2.997], [2.374, 10.775, 1.779], [6.183, 11.038, 2.437], [4.359, 1.905, 1.034], [9.496, 9.271, 5.79], [6.92, 5.805, 0.089], [2.281, 7.606, 10.65], [3.483, 1.537, 7.496], [3.63, 2.227, 4.018], [0.497, 2.652, 2.507], [0.24, 2.414, 7.866], [0.307, 0.471, 5.106], [3.574, 4.827, 1.243], [2.252, 2.465, 10.334], [0.815, 5.899, 2.213], [10.341, 1.524, 10.603], [9.028, 0.541, 7.885], [6.575, 7.195, 5.673], [10.987, 5.151, 10.192], [8.978, 7.696, 8.636], [8.344, 1.626, 4.552], [1.182, 8.821, 4.02]], "N": [[10.977, 0.457, 8.883], [5.365, 5.916, 1.523], [6.011, 9.139, 1.845], [10.283, 1.427, 3.562], [2.613, 6.721, 1.152], [0.283, 9.671, 5.653], [7.766, 3.011, 2.933], [1.642, 2.274, 4.132], [4.55, 3.36, 2.487], [0.265, 3.153, 9.959], [5.648, 9.443, 9.16], [3.81, 3.552, 10.937], [3.622, 3.92, 5.289], [8.467, 9.729, 7.778], [9.639, 0.516, 5.989], [6.106, 5.189, 4.931], [4.1, 0.476, 2.669], [0.975, 10.772, 3.203], [3.339, 0.863, 9.561], [6.077, 1.02, 0.692], [7.377, 6.857, 7.502], [7.55, 7.487, 10.3], [11.089, 11.143, 0.423], [10.998, 4.377, 3.331], [10.493, 5.735, 0.812], [7.844, 3.966, 0.215]], "O": [[0.029, 7.561, 3.049], [4.122, 10.783, 7.345], [4.635, 1.489, 5.625], [6.929, 0.298, 4.23], [2.551, 8.014, 5.266], [8.42, 1.158, 10.383], [2.229, 1.458, 0.938], [9.573, 9.795, 3.728], [1.97, 9.215, 8.844], [2.239, 3.001, 8.308], [4.949, 3.084, 7.815], [5.84, 5.396, 9.713], [2.98, 9.065, 2.758], [2.256, 5.651, 3.734], [2.348, 9.666, 11.234], [10.566, 8.569, 9.786], [7.008, 0.871, 7.878], [8.298, 7.729, 4.852], [4.688, 6.718, 6.983], [11.247, 3.715, 6.372], [10.026, 2.555, 1.153], [8.25, 0.035, 1.755], [1.561, 1.162, 6.672], [10.042, 7.604, 6.859], [7.885, 5.789, 2.306], [9.45, 2.592, 8.191], [4.889, 7.471, 4.111], [2.032, 5.62, 6.456], [9.722, 5.739, 8.853], [1.358, 6.16, 9.602], [3.938, 7.428, 9.76], [6.094, 9.169, 5.901], [1.636, 4.056, 1.404], [7.564, 2.908, 5.898]], "Sr": [[3.529, 5.063, 8.543], [7.389, 10.028, 10.839], [7.052, 3.022, 9.159], [4.127, 9.943, 4.973], [9.145, 4.977, 6.548], [1.099, 7.699, 7.233], [8.741, 7.957, 2.527]]}}, "structure_relaxed_by_dft": {"cubic_cell_side_angstrom": 11.235, "positions_angstrom": {"Hf": [[7.774, 2.028, 1.027], [1.403, 4.16, 4.987], [0.449, 10.178, 9.964], [4.543, 7.78, 2.203], [5.592, 3.353, 6.009], [10.19, 11.054, 2.341], [5.908, 7.29, 8.887], [9.293, 4.418, 1.898], [3.709, 10.114, 9.257], [6.383, 10.282, 7.467], [3.674, 6.092, 5.249], [6.314, 4.581, 3.016], [2.377, 10.757, 1.79], [6.196, 10.992, 2.497], [4.365, 1.898, 1.089], [9.493, 9.25, 5.77], [6.88, 5.794, 0.111], [2.239, 7.623, 10.611], [3.481, 1.544, 7.541], [3.64, 2.158, 4.076], [0.531, 2.597, 2.4], [0.28, 2.418, 7.846], [0.323, 0.478, 5.078], [3.539, 4.808, 1.351], [2.243, 2.52, 10.405], [0.808, 5.884, 2.153], [10.267, 1.622, 10.501], [9.029, 0.522, 7.858], [6.525, 7.213, 5.647], [10.963, 5.183, 10.143], [8.969, 7.716, 8.65], [8.399, 1.695, 4.561], [1.149, 8.782, 3.984]], "N": [[10.988, 0.466, 8.838], [5.326, 5.899, 1.562], [6.025, 9.094, 1.859], [10.278, 1.419, 3.521], [2.586, 6.72, 1.126], [0.307, 9.666, 5.643], [7.787, 3.045, 2.943], [1.641, 2.231, 4.062], [4.569, 3.333, 2.571], [0.279, 3.209, 9.924], [5.657, 9.445, 9.138], [3.861, 3.541, 11.008], [3.594, 3.834, 5.369], [8.456, 9.722, 7.743], [9.657, 0.535, 5.972], [5.979, 5.184, 4.934], [4.112, 0.439, 2.731], [0.964, 10.737, 3.19], [3.281, 0.856, 9.591], [6.064, 0.967, 0.763], [7.345, 6.916, 7.481], [7.53, 7.478, 10.293], [11.109, 0.02, 0.417], [11.03, 4.337, 3.283], [10.455, 5.747, 0.79], [7.802, 3.946, 0.212]], "O": [[0.001, 7.473, 3.078], [4.112, 10.765, 7.371], [4.69, 1.454, 5.674], [6.993, 0.367, 4.248], [2.505, 7.916, 5.185], [8.349, 1.147, 10.401], [2.25, 1.479, 1.014], [9.606, 9.732, 3.717], [1.945, 9.202, 8.856], [2.247, 3.0, 8.345], [4.957, 3.083, 7.848], [5.805, 5.405, 9.712], [2.953, 9.035, 2.752], [2.383, 5.468, 3.567], [2.345, 9.666, 0.002], [10.534, 8.598, 9.821], [7.01, 0.885, 7.853], [8.297, 7.644, 4.849], [4.642, 6.718, 6.96], [11.167, 3.636, 6.308], [9.992, 2.552, 1.128], [8.241, 11.232, 1.759], [1.599, 1.184, 6.641], [10.049, 7.611, 6.857], [7.857, 5.777, 2.275], [9.481, 2.528, 8.382], [4.859, 7.477, 4.117], [1.971, 5.583, 6.344], [9.679, 5.741, 8.801], [1.342, 6.181, 9.528], [3.918, 7.482, 9.74], [6.095, 9.201, 5.83], [1.566, 4.029, 1.225], [7.617, 2.995, 5.926]], "Sr": [[3.524, 5.065, 8.543], [7.348, 10.029, 10.837], [7.098, 3.082, 9.111], [4.031, 9.868, 5.018], [9.196, 5.194, 6.386], [1.145, 7.696, 7.201], [8.705, 7.94, 2.489]]}}, "run_times": ["melt and quench on the learned potential PET-MAD-S 1.6 (with VASP's single points, to correct its pressure), 6 runs (100 to 103 atoms): 8,200 to 9,541 s each on 4 vCPUs (AMD EPYC).", "r²SCAN+rVV10 relaxation in VASP, 6 runs (100 to 103 atoms): 326 to 2,288 s each on 16 vCPUs (AMD EPYC, Intel Xeon).", "r²SCAN response to a field in VASP, 4 runs (100 to 101 atoms): 987 to 2,360 s each on 16 vCPUs (AMD EPYC, Intel Xeon).", "r²SCAN+rVV10 force constants in VASP, 4 runs (100 to 101 atoms): 622 to 1,404 s each on 16 vCPUs (AMD EPYC, Intel Xeon).", "r²SCAN+rVV10 elastic constants in VASP, 6 runs (100 to 103 atoms): 820 to 1,766 s each on 16 vCPUs (AMD EPYC, Intel Xeon).", "HSE06 levels in VASP, 4 runs (100 to 101 atoms): 348 to 771 s each on 16 vCPUs (AMD EPYC).", "r²SCAN optical spectrum in VASP, 4 runs (100 to 101 atoms): 679 to 1,123 s each on 16 vCPUs (AMD EPYC, Intel Xeon)."]}